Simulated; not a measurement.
{"formula": "Tl3HoSb2S6", "space_group": "C2/m", "property": "orbital make-up of the electronic states", "method": {"name": "r²SCAN+rVV10, with Löwdin's projections of the states", "program": "our DFT code", "known_error": "In our tests on 61 crystals, our DFT code and VASP agreed within 0.05 eV on a centre and 1 point on a share nine times in ten, but another choice of orbitals often changes a share by 10 to 60% of itself, and typically moves a centre by 0.1 eV, or by 0.3 for an early metal's d and 0.7 for a metal's p."}, "notes": ["Our DFT code projects the states on free atoms' orbitals, made orthogonal by Löwdin's method, and our own script averages over energy, so counts and shares are approximate.", "A shell's centre is the mean energy of the middle 80% of its filled states, over all its element's atoms, and its marks are the means around their 10% and 90% points. Its count includes its share of the bonds, so a formally empty shell has one too.", "Energies are from the valence-band top, and states are counted down to −17 eV. A shell may have gaps between its marks, so its centre is a mean and needn't be a level. Weight in a distant band can pull a mark far out, and the centre too.", "The shares of the highest filled and the lowest empty state are means over any states that are degenerate with them. Those within 0.3 eV can differ, since a flatter band nearby can outweigh that state.", "The rest of the states lies in shells that aren't named, such as most elements' outer s, or in no orbital, as between the atoms. Most metals' empty p shells aren't projected on, so their neighbours' counts and shares take in part of that weight.", "The d shell of Ho is wide enough to take in part of the neighbours' states, so its weight in the filled states can be too high.", "These states are calculated without spin–orbit coupling, which would split Sb 5p and Tl 6p.", "The remaining notes are on the crystal's structure and ground state.", "Ho is calculated as trivalent, with its 4f electrons held in the core, so their moment and levels are left out. Its PAW file is pslibrary's, regenerated with an added f projector that was set by agreement with VASP.", "Without spin–orbit coupling, a narrow gap in r²SCAN+rVV10 of a compound of Sb, Te, Hg or Tl can be too wide as well as too narrow.", "With spin–orbit coupling a gap in r²SCAN+rVV10 is usually too narrow, so it needn't be nearer the real one than the gap without.", "The ground state's values with spin–orbit coupling are our DFT code's without it, plus the changes that VASP finds in r²SCAN, since our DFT code can't add it with our PAW files that hold 4f electrons in the core."], "caution": "The crystal's structure or ground state is in some doubt; see the notes after the results.", "structure": {"cell": {"a": 6.92, "b": 11.99, "c": 7.72, "beta": 107.37}, "sites": [["Tl", "2a", 0, 0, 0], ["Tl", "4g", 0, 0.3341, 0], ["Ho", "2d", 0, 0.5, 0.5], ["Sb", "4h", 0, 0.1666, 0.5], ["S", "4i", 0.2363, 0, 0.7016], ["S", "8j", 0.2326, 0.3348, 0.7028]], "relaxed_in": "r²SCAN+rVV10", "starting_structure": "a calculated one from the Alexandria database"}, "values": {"filled_shells": {"Tl 6s": {"electrons_per_atom": 1.9, "centre_eV": -4.5, "lower_mark_eV": -6.1, "upper_mark_eV": -1.0}, "Tl 6p": {"electrons_per_atom": 1.0, "centre_eV": null, "lower_mark_eV": null, "upper_mark_eV": -1.2}, "Ho 5d": {"electrons_per_atom": 1.8, "centre_eV": null, "lower_mark_eV": null, "upper_mark_eV": -0.5}, "Sb 5s": {"electrons_per_atom": 1.9, "centre_eV": -7.81, "lower_mark_eV": -12.8, "upper_mark_eV": -0.4}, "Sb 5p": {"electrons_per_atom": 2.2, "centre_eV": null, "lower_mark_eV": null, "upper_mark_eV": -2.6}, "S 3p": {"electrons_per_atom": 4.6, "centre_eV": -2.61, "lower_mark_eV": -5.4, "upper_mark_eV": -0.8}}, "shares_within_0.3_eV_of_the_valence_band_top_percent": {"S 3p": 62, "Sb 5s": 17, "Tl 6s": 8, "Ho 5d": 6, "Tl 6p": 4, "Sb 5p": 1, "the rest": 3}, "shares_within_0.3_eV_of_the_conduction_band_bottom_percent": {"Tl 6p": 55, "Sb 5p": 18, "S 3p": 8, "Tl 6s": 1, "the rest": 17}, "shares_of_the_highest_filled_state_percent": {"S 3p": 68, "Sb 5s": 20, "Tl 6s": 5, "Ho 5d": 4, "Tl 6p": 1, "the rest": 2}, "shares_of_the_lowest_empty_state_percent": {"Tl 6p": 57, "Sb 5p": 20, "S 3p": 5, "the rest": 18}}, "ground_state": {"method": "r²SCAN+rVV10", "program": "our DFT code", "energy_above_hull_meV_per_atom": 26, "magnetic_order_without_4f_moments": "none"}, "notes_on_the_results": {"notes": ["Part of Tl 6p lies far down, among the s bands, which pull its lower mark down to −12.9 eV, and can pull its centre too, which comes out at −4.98 eV, so neither is given as a value.", "Part of Ho 5d lies far down, among the s bands, which pull its lower mark down to −12.6 eV, and can pull its centre too, which comes out at −4.00 eV, so neither is given as a value.", "Part of Sb 5p lies far down, among the s bands, which pull its lower mark down to −12.3 eV, and can pull its centre too, which comes out at −4.75 eV, so neither is given as a value.", "The remaining notes are on the crystal's structure and ground state.", "The ground state's band edges weren't searched for again with spin–orbit coupling, so its gap with that may be too wide."]}, "run_times": {"this_property": ["Our DFT code, r²SCAN+rVV10 single point with density of states (12 atoms, 100 k-points, 800-point k-mesh for the density of states): 74 s on 16 vCPUs (Intel Xeon)."]}}